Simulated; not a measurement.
{"formula": "Cs2V2O5", "space_group": "C2/m", "property": "Bader charges", "method": {"name": "r²SCAN+U (U = 1 eV on V), with Bader's analysis of the density", "program": "our DFT code", "known_error": "In our tests on over 100 crystals, our DFT code's and VASP's mean charges of an element differed by 0.01 e in the median, and by about 0.3 e at most, in perchlorates, where our DFT code's match a calculation with all the electrons."}, "notes": ["Sites are numbered by element in the order of the structure's list, and are given only where an element's atoms differ by 0.05 e or more.", "A Bader charge is not an oxidation state: in a salt it's usually smaller, and in an alloy it also counts how the atoms share the space.", "Our own script averages the atoms' charges, and gives any maximum of the density on a bond between two like atoms of a non-metal or metalloid to those atoms.", "The remaining notes are on the crystal's structure and ground state.", "r²SCAN+U can choose the wrong magnetic order, or give one to a crystal that really has none.", "A U can give moments to a compound with one d electron that really has none, as it does the metal SrVO₃, and VO₂, whose ions really pair."], "structure": {"cell": {"a": 11.048, "b": 3.883, "c": 7.513, "beta": 102.24}, "sites": [["Cs", "4i", 0.3995, 0, 0.6647], ["V", "4i", 0.1482, 0, 0.9143], ["O", "2a", 0, 0, 0], ["O", "4i", 0.1233, 0, 0.6879], ["O", "4i", 0.3211, 0, 0.0274]], "relaxed_in": "r²SCAN+U (U = 1 eV on V)", "starting_structure": "a calculated one from the Open Quantum Materials Database"}, "values": {"mean_charges_e": {"Cs": 0.85, "V": 2.1, "O": -1.18}, "charges_of_unlike_sites_e": {"O1": -1.26, "O2": -1.09, "O3": -1.24}, "mean_basin_volumes_Å3": {"Cs": 32.5, "V": 7.8, "O": 15.4}}, "ground_state": {"method": "r²SCAN+U", "program": "our DFT code", "energy_above_hull_meV_per_atom": 44, "magnetic_order": "antiferromagnetic"}, "run_times": {"this_property": ["Our DFT code, r²SCAN+U single point with Bader charges (18 atoms, 120 k-points, spin-polarised): 73 s on 16 vCPUs (Intel Xeon)."]}}